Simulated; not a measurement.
{"material": "amorphous SiO₂/largely crystalline HfO₂ with an oxide layer of 75% Yb and 25% Mg", "family": "dipole layers between amorphous silica and largely crystalline hafnia", "design": {"dopant": "Mg", "codopant": "Yb", "share": 75}, "added_cations_1e14_per_cm2": {"Mg": 1.81, "Yb": 5.44}, "method": "Learned potentials made this structure. NEP89 quenched the two films, and PET-MAD relaxed them, and then, with every mass set to 25 u, melted the middle of the stack at 5000 K, held it at 3200 K for 4.5 ps, cooled it to 1400 K in 9 ps and then to 100 K, and relaxed it. r²SCAN in VASP at 420 eV (PAW, Γ point, dipole correction) then relaxed it for up to 12 steps, towards 0.12 eV/Å. Atoms tagged 0 stayed where the potentials put them, and those tagged 2 moved as one body. A threshold shift is the vacuum step of a blank, which is the same stack with a layer of HfO₂, less this stack's. The learned potential is poor for open 4f shells, so it melted Lu in place of Yb, and only the DFT relaxation tells the two apart. There Yb is trivalent, with its 4f electrons held in the core, so their levels are left out of the gap. Our DFT code has no PAW file of Eu, Gd or Yb with 4f in the core, so VASP calculated these cells. The undoped ones are our DFT code's.", "check_against_measurements": "This method missed its check: for six elements, differences between mean shifts were 0.32 V off, where 0.25 was allowed and predicting no change gives 0.44. That supports a large change's direction, and not its size. The other quantities are unchecked. No measured shift was compared for Yb.", "limits": "There is no silicon channel, gate metal or fixed charge, and the layer was put at the interface by hand. The potentials have no explicit long-range electrostatics. PET-MAD's energies favour large dipoles more than r²SCAN's do, so it probably exaggerates differences between layers. The slab's free faces can set its gap. The melt's height is fixed by an assumed volume for each oxide, which the added thickness mostly repeats.", "note": "This is one small glass. Its step scatters from glass to glass by 0.6 to 1.2 V, depending on the layer, so only the mean of many is a prediction. A state's shares are of its weight inside VASP's PAW spheres, and another division would give other shares.", "zero_of_the_shifts": "The blank only adds HfO₂ to HfO₂, which should shift nothing, yet its vacuum step lies 0.26 ± 0.05 V from that of the stack with no layer, for an unknown cause. So the zero of these shifts is unsure by about that much, and those from the blank were mostly more negative than the measured ones.", "threshold_shift_of_all_cells_V": {"mean": -0.277, "standard_error": 0.067, "cells": 126, "mean_from_the_stack_with_no_layer": -0.003}, "r2SCAN": {"vacuum_step_hafnia_less_silica_eV": -0.385, "slab_gap_eV": 4.364, "highest_filled_state_shares": {"O": 0.94, "Si": 0.0, "Hf": 0.03, "Yb": 0.03, "Mg": 0.0}, "lowest_empty_state_shares": {"O": 0.25, "Si": 0.08, "Hf": 0.59, "Yb": 0.07, "Mg": 0.01}, "threshold_shift_V": -1.2, "largest_force_left_eV_per_angstrom": 1.118, "dopants": {"Mg": {"effective_coordination_number": 3.95, "oxygen_bond_angstrom": 1.989, "share_of_its_oxygens_on_Si": 0.38, "share_of_its_oxygens_on_Hf": 0.62}, "Yb": {"effective_coordination_number": 5.34, "oxygen_bond_angstrom": 2.216, "share_of_its_oxygens_on_Si": 0.54, "share_of_its_oxygens_on_Hf": 0.5}}, "Si_O_Si_bridges": 41, "oxygens_on_one_Si": 14, "O_O_bonds": 0}, "structure_from_the_learned_potentials": {"cell_angstrom": [10.5, 10.5, 29.0], "elements": "O O Si O O O O Si O O O Si O O O Si O Si Si O O O O O O O Si O Si Si O O O Si O O Si O Si O Si O O O O Si O O Si O Si O O O O Si O O Si O O Si Si O O Si Si O Si Si O O O Hf O Hf O Hf Hf Hf Hf Hf O O O O O Hf O O O O O O O Hf O Hf O Hf O Hf O O Hf O Hf O Hf O O O Hf O O O O Hf O O O O O Hf O Hf Hf O O O Hf O Hf O O O O Hf O Hf O O O O O O Yb Mg O O Mg O Yb O O O Yb Yb Yb O Yb O O", "tags": "0111011001111001111101001101100101010000011001100000110001111011000011011112221212222212111212112221222111221211112221221212112112111111222221211111111111111111111", "positions_angstrom": [[8.967, 6.445, 8.325], [2.044, 4.275, 18.05], [1.685, 3.875, 12.13], [4.836, 7.064, 9.687], [9.405, 0.626, 8.211], [7.923, 3.446, 11.936], [9.213, 5.096, 10.46], [9.169, 3.607, 6.456], [5.308, 5.463, 5.497], [3.749, 0.76, 11.682], [7.938, 10.331, 10.398], [7.165, 9.118, 11.163], [10.296, 8.408, 12.546], [7.286, 8.563, 8.089], [1.901, 3.538, 7.738], [2.728, 0.936, 12.965], [7.108, 8.891, 12.708], [2.044, 4.352, 9.14], [9.418, 10.309, 9.66], [3.114, 9.289, 9.856], [4.008, 9.13, 7.578], [3.652, 4.747, 9.37], [6.119, 5.39, 7.93], [0.86, 5.498, 8.998], [1.532, 10.375, 12.948], [6.928, 1.345, 13.04], [3.455, 10.267, 8.573], [8.673, 5.839, 12.982], [0.004, 9.981, 12.487], [6.698, 5.622, 6.378], [3.082, 10.198, 5.416], [10.382, 0.147, 10.934], [2.336, 0.606, 7.749], [8.167, 1.208, 14.062], [7.866, 4.524, 6.031], [0.378, 4.546, 12.742], [9.377, 0.523, 6.584], [7.292, 7.122, 6.022], [1.704, 3.716, 6.135], [3.676, 7.601, 5.282], [1.979, 0.696, 6.154], [9.41, 0.209, 13.552], [5.522, 9.539, 10.725], [3.804, 6.419, 7.462], [4.608, 0.813, 9.096], [2.18, 10.36, 16.779], [6.025, 1.896, 10.804], [8.884, 2.026, 6.132], [8.414, 7.812, 8.999], [9.402, 3.874, 8.041], [4.685, 5.792, 8.653], [0.396, 0.261, 6.007], [1.684, 3.57, 10.51], [2.97, 4.744, 12.606], [2.661, 4.949, 5.572], [9.754, 5.168, 8.946], [0.123, 4.007, 5.774], [6.62, 5.558, 11.292], [6.544, 2.645, 12.16], [3.895, 7.721, 11.973], [7.659, 7.754, 10.428], [7.172, 8.71, 6.455], [8.084, 5.042, 11.631], [2.031, 2.433, 12.856], [8.358, 9.813, 6.086], [4.127, 9.036, 5.961], [3.829, 6.07, 5.879], [2.122, 2.226, 5.578], [4.214, 8.306, 10.563], [4.974, 0.72, 10.655], [5.762, 9.239, 5.789], [9.708, 8.775, 9.178], [0.59, 1.557, 19.745], [7.801, 7.312, 17.286], [3.727, 9.994, 16.412], [4.016, 9.341, 22.183], [0.514, 5.46, 23.663], [2.263, 1.504, 23.286], [4.226, 8.424, 18.016], [7.511, 4.097, 22.193], [5.726, 5.59, 19.604], [2.264, 6.756, 23.291], [9.254, 5.507, 21.712], [7.516, 7.905, 23.718], [9.252, 0.256, 21.7], [0.514, 7.902, 23.714], [4.072, 9.484, 19.937], [0.513, 4.094, 22.189], [9.665, 6.556, 17.781], [7.545, 10.084, 20.066], [9.246, 9.096, 18.072], [5.766, 8.226, 21.902], [0.502, 6.164, 14.918], [2.263, 5.506, 21.708], [7.477, 6.723, 19.257], [0.518, 8.024, 18.452], [7.511, 2.652, 23.716], [7.513, 9.343, 22.183], [9.26, 2.98, 21.9], [9.277, 5.433, 19.555], [9.263, 8.226, 21.899], [0.512, 9.342, 22.185], [7.508, 0.21, 23.658], [0.494, 4.244, 20.018], [5.615, 5.177, 16.017], [0.457, 9.462, 20.027], [9.259, 1.506, 23.286], [5.762, 2.98, 21.902], [2.359, 0.534, 19.62], [5.765, 5.509, 21.71], [2.206, 9.396, 18.203], [6.38, 1.63, 18.14], [0.435, 2.902, 18.15], [3.986, 1.533, 19.597], [4.015, 0.207, 23.656], [2.265, 2.977, 21.897], [0.514, 2.65, 23.709], [9.401, 0.178, 19.51], [5.761, 0.257, 21.698], [4.014, 7.901, 23.714], [7.471, 4.282, 20.109], [2.264, 8.227, 21.899], [0.591, 6.75, 19.903], [5.765, 6.756, 23.296], [2.074, 6.886, 17.645], [1.729, 5.384, 16.274], [5.761, 1.503, 23.286], [5.959, 4.574, 17.918], [4.02, 4.445, 20.126], [0.505, 0.209, 23.656], [5.683, 0.378, 19.552], [5.452, 3.118, 15.619], [2.367, 5.536, 19.565], [8.225, 8.414, 15.684], [0.535, 3.733, 16.131], [9.475, 1.25, 17.784], [7.51, 5.46, 23.674], [9.262, 6.757, 23.295], [4.01, 2.649, 23.716], [4.014, 4.093, 22.19], [2.261, 0.254, 21.703], [0.909, 9.808, 15.991], [4.013, 5.459, 23.665], [4.096, 6.844, 19.327], [7.7, 5.739, 15.885], [8.816, 2.571, 14.537], [9.341, 10.214, 16.211], [7.348, 3.251, 18.365], [3.642, 1.145, 14.278], [5.684, 6.157, 14.16], [0.173, 6.583, 13.016], [3.534, 5.022, 15.546], [7.474, 7.313, 14.033], [7.462, 0.518, 15.375], [5.337, 3.522, 12.745], [9.179, 3.916, 18.199], [4.808, 5.786, 12.291], [9.543, 4.471, 14.772], [5.562, 0.979, 16.275], [5.779, 9.628, 17.931], [3.835, 3.284, 14.212], [5.599, 7.105, 17.037], [1.971, 1.309, 17.505]]}, "structure_after_r2SCAN": {"cell_angstrom": [10.5, 10.5, 29.0], "elements": "O O Si O O O O Si O O O Si O O O Si O Si Si O O O O O O O Si O Si Si O O O Si O O Si O Si O Si O O O O Si O O Si O Si O O O O Si O O Si O O Si Si O O Si Si O Si Si O O O Hf O Hf O Hf Hf Hf Hf Hf O O O O O Hf O O O O O O O Hf O Hf O Hf O Hf O O Hf O Hf O Hf O O O Hf O O O O Hf O O O O O Hf O Hf Hf O O O Hf O Hf O O O O Hf O Hf O O O O O O Yb Mg O O Mg O Yb O O O Yb Yb Yb O Yb O O", "tags": "0111011001111001111101001101100101010000011001100000110001111011000011011112221212222212111212112221222111221211112221221212112112111111222221211111111111111111111", "positions_angstrom": [[8.967, 6.445, 8.325], [3.082, 4.523, 17.549], [1.92, 3.7, 12.102], [4.926, 7.118, 9.58], [9.405, 0.626, 8.211], [8.006, 3.42, 11.928], [9.224, 5.054, 10.429], [9.169, 3.607, 6.456], [5.308, 5.463, 5.497], [3.868, 0.723, 11.788], [7.976, 10.355, 10.338], [7.202, 9.174, 11.138], [10.204, 8.362, 12.476], [7.286, 8.563, 8.089], [1.901, 3.538, 7.738], [2.713, 0.787, 12.934], [7.23, 9.079, 12.691], [2.058, 4.343, 9.138], [9.444, 10.297, 9.614], [3.172, 9.268, 9.883], [4.008, 9.13, 7.578], [3.647, 4.768, 9.345], [6.119, 5.39, 7.93], [0.86, 5.498, 8.998], [1.698, 10.074, 12.729], [7.251, 1.398, 13.247], [3.455, 10.267, 8.573], [9.042, 5.812, 12.863], [0.13, 9.91, 12.337], [6.698, 5.622, 6.378], [3.082, 10.198, 5.416], [10.474, 0.094, 10.835], [2.336, 0.606, 7.749], [8.628, 1.344, 14.083], [7.866, 4.524, 6.031], [0.675, 4.544, 12.617], [9.377, 0.523, 6.584], [7.292, 7.122, 6.022], [1.704, 3.716, 6.135], [3.676, 7.601, 5.282], [1.979, 0.696, 6.154], [9.789, 0.298, 13.465], [5.558, 9.518, 10.722], [3.804, 6.419, 7.462], [4.608, 0.813, 9.096], [3.267, 10.568, 16.011], [6.114, 1.785, 10.981], [8.884, 2.026, 6.132], [8.414, 7.812, 8.999], [9.402, 3.874, 8.041], [4.685, 5.792, 8.653], [0.396, 0.261, 6.007], [1.811, 3.488, 10.472], [3.252, 4.398, 12.664], [2.661, 4.949, 5.572], [9.754, 5.168, 8.946], [0.123, 4.007, 5.774], [6.706, 5.571, 11.455], [6.676, 2.59, 12.307], [4.022, 7.55, 11.949], [7.698, 7.783, 10.452], [7.172, 8.71, 6.455], [8.193, 5.02, 11.686], [1.938, 2.193, 12.744], [8.358, 9.813, 6.086], [4.127, 9.036, 5.961], [3.829, 6.07, 5.879], [2.122, 2.226, 5.578], [4.286, 8.242, 10.562], [5.012, 0.699, 10.671], [5.762, 9.239, 5.789], [9.721, 8.767, 9.123], [1.89, 1.603, 19.273], [8.892, 7.199, 16.911], [4.857, 10.035, 15.973], [5.253, 9.337, 21.758], [1.752, 5.456, 23.238], [3.5, 1.5, 22.861], [5.204, 8.436, 17.691], [8.749, 4.093, 21.768], [6.904, 5.61, 19.166], [3.502, 6.752, 22.866], [10.492, 5.503, 21.286], [8.754, 7.9, 23.293], [10.489, 0.252, 21.275], [1.751, 7.898, 23.289], [5.177, 9.462, 19.62], [1.751, 4.09, 21.763], [10.886, 6.667, 17.31], [8.816, 9.874, 19.718], [10.432, 9.214, 17.754], [7.004, 8.222, 21.477], [1.221, 6.318, 14.58], [3.5, 5.502, 21.283], [8.716, 6.691, 18.871], [1.723, 8.22, 17.983], [8.749, 2.648, 23.29], [8.751, 9.339, 21.758], [10.498, 2.976, 21.474], [10.548, 5.507, 19.128], [10.5, 8.222, 21.474], [1.75, 9.338, 21.76], [8.746, 0.206, 23.232], [1.709, 4.252, 19.622], [6.476, 5.166, 15.782], [1.7, 9.532, 19.623], [10.497, 1.502, 22.86], [6.999, 2.976, 21.477], [3.594, 0.513, 19.153], [7.002, 5.504, 21.284], [3.35, 9.628, 17.72], [7.926, 1.532, 18.12], [1.67, 2.938, 17.729], [5.297, 1.29, 18.495], [5.253, 0.203, 23.231], [3.503, 2.973, 21.471], [1.751, 2.646, 23.284], [10.603, 0.236, 19.126], [6.998, 0.253, 21.273], [5.252, 7.897, 23.288], [8.783, 4.302, 19.7], [3.501, 8.223, 21.474], [1.824, 6.814, 19.375], [7.003, 6.752, 22.871], [3.34, 7.17, 17.138], [2.582, 5.72, 15.868], [6.999, 1.498, 22.861], [7.176, 4.461, 17.604], [5.213, 4.426, 19.686], [1.743, 0.205, 23.231], [7.004, 0.191, 19.218], [5.787, 3.134, 15.69], [3.559, 5.595, 19.187], [9.103, 8.481, 15.443], [1.848, 3.794, 15.492], [10.669, 1.372, 17.428], [8.748, 5.456, 23.248], [10.5, 6.753, 22.87], [5.248, 2.645, 23.29], [5.251, 4.089, 21.765], [3.498, 0.25, 21.278], [1.821, 9.751, 15.758], [5.251, 5.455, 23.24], [5.194, 6.866, 19.051], [8.64, 5.668, 15.668], [9.358, 2.725, 14.389], [10.25, 10.278, 15.917], [8.706, 3.272, 18.02], [3.39, 0.897, 14.421], [6.535, 6.291, 14.141], [0.505, 6.564, 12.745], [4.343, 5.302, 15.058], [8.187, 7.564, 13.764], [8.238, 0.674, 15.496], [5.513, 3.418, 13.007], [10.481, 4.066, 17.64], [5.032, 5.712, 12.739], [10.352, 4.509, 14.682], [6.383, 1.209, 16.518], [6.851, 9.528, 17.61], [3.938, 3.165, 14.616], [6.609, 6.918, 16.937], [3.092, 1.513, 16.853]]}, "run_times": ["melt and quench of 2 cells with the learned potential PET-MAD, 64 runs (163 atoms): 2,110 to 5,695 s each on 4 vCPUs (AMD EPYC, Intel Xeon).", "r²SCAN relaxation in VASP, 128 runs (163 atoms): 940 to 15,876 s each on 16 vCPUs (AMD EPYC, Intel Xeon).", "HSE06 single point in VASP, 4 runs (163 atoms): 1,570 to 2,206 s each on 16 vCPUs (AMD EPYC)."]}